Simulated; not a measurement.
{"fragment": "Hf(HN(CH3)2)CpN", "formula": "HfC7H12N2", "abbreviations": {"Cp": "cyclopentadienyl, C5H5"}, "face": "HfN(100)", "about": "Part of a network of reactions for the thermal atomic layer deposition of HfN on itself. The slab was cut from the crystal at rev-vdW-DF2's lattice (a = 4.529 Å), and is 6.9 Å thick, with its lowest 50% of atoms held and Hf and N outermost. In rev-vdW-DF2 it had the lowest surface energy of 6 endings with the film's own formula, of 6 low-index faces that aren't polar, each in its smallest cell. In rev-vdW-DF2's tests of this slab with Cl, CO and an adatom, a finer k-mesh than the energies' moved an energy of adsorption by up to 0.02 eV (1.1%), a wider cell (where the site was the same) by 0.01 eV (0.6%), and more held layers by 0.07 eV (3.0%), where the percentages are of those energies' mean size. Its low work function can bring the program's warning of density in the vacuum, but 7.5 Å more vacuum moved the energies of NH₃, NH₂ and Br by at most 0.001 eV (0.1% of their binding). Vibrations are taken on a rigid slab, so by the reduced mass the stretch of a bond to one of its N, other than H's, can be a quarter or more too low.", "method": "Plane-wave PAW DFT. rev-vdW-DF2 made the structures and vibrations, from starts that learned potentials proposed, and r²SCAN+rVV10, optB88-vdW and RPBE are single points on those structures. optB88-vdW is close kin to rev-vdW-DF2, so their agreement shows little, and RPBE has no dispersion, so it binds large fragments too weakly. A star marks what is adsorbed. Each fragment is alone in its cell on a clean face, where a film that grows is crowded and rough. Energies are electronic, with no zero-point energy unless they say so. The slab is Hf60N60, with its lowest 60 atoms held, in a cell of 1.54 nm² by 25 Å, with a dipole correction. Its k-mesh is 2×2 shifted for structures and 3×3 shifted for energies, which are extrapolated from a Gaussian smearing of 0.2 eV. Each energy had a search for lower electronic states. rev-vdW-DF2's also tested for a magnet, and the other methods have spin only where it found one. Free molecules and solids were relaxed in rev-vdW-DF2 too, in cells and meshes of their own, and each method has one cutoff for them and the slab. Atoms count as bonded within 1.22 times the sum of their covalent radii plus 0.1 Å, and hollows of different stacking aren't told apart. Wavenumbers are with the slab held still, so by the reduced mass the stretch of a bond to one of its atoms is too low, by up to about half where that atom is much the lighter.", "search": "The learned potential PET-MAD relaxed 112 starts, which were made by docking it at random sites. It then tried 96 changes to the lowest. Another learned potential relaxed 144 more starts. DFT relaxed 4 of the proposed structures.", "known_errors": ["Against 9 binding energies of H, O and small molecules on Ru, Rh and Ir, derived from measurements, the mean absolute error was 0.33 eV (29% of the mean size) in rev-vdW-DF2, 0.49 (43%) in r²SCAN+rVV10, 0.33 (29%) in optB88-vdW and 0.29 (25%) in RPBE. In rev-vdW-DF2, all of them were too strong. RPBE's error is mostly that of NH₃ and two alkanes, which it binds too weakly or not at all. In rev-vdW-DF2, 7 differences between them of over 0.2 eV (0.61 on average) were 25% off, and 100% had the right sign. So rev-vdW-DF2 missed our pass mark (0.2 eV and 25%, with differences under 50% off and 85% right in sign). Trends between faces are barely tested. No measured case had a halogen, a precursor or a large ligand, or was on Mo or a compound.", "In all 26 whole reactions that were checked against tabulated enthalpies (of metal halides, carbonyls and RuO₄), all four methods put the way from the gaseous precursor to the film too far uphill, by a mean 1.6 to 1.9 eV a molecule (47% to 57% of the mean size). Their spread doesn't show this error, and how it's shared among the steps is unknown.", "A random 75 early fragments were searched again, about three times as hard and from another seed. In rev-vdW-DF2 that found a state over 0.1 eV lower (3% of a mean formation energy) in 6 of them, by at most 0.8 eV. The larger ones among them had had about 50 to 65 starts on PET-MAD, where later ones have 112."], "first_starts_that_became_something_else_on_PET-MAD": {"HfH(cyclo[CCHCHCH(CH)N])(HN(CH3)2)*": 1, "HfH(cyclo[CCHCHCHCH])(HN(CH3)2)N*": 1, "Hf([CH]1[CH][CH]2[CH][N]2[CH]1)(HN(CH3)2)*": 1, "Hf(CHCHCHCHCH)(HN(CH3)2)N*": 1}, "formation_energy_eV": {"reaction": "Hf(solid) + 7 CH4(g) + 2 NH3(g) → Hf(HN(CH3)2)CpN* + 11 H2(g)", "rev-vdW-DF2": 4.92, "r²SCAN+rVV10": 5.43, "optB88-vdW": 4.51, "RPBE": 7.6, "range": "3.09 eV, 55% of their mean size (0.92 eV without RPBE)", "signs": "agree"}, "in_rev-vdW-DF2": {"bonded": "Hf to 4 Hf and 1 N; C to 1 Hf; N to 1 Hf", "bonds_to_the_slab_Å": {"Hf1–N(s)": [2.28], "Hf1–Hf(s)": [3.03, 3.29, 3.4, 3.47], "C18–Hf(s)": [2.79], "N22–Hf(s)": [1.99]}, "own_bonds_Å": {"Hf1–N6": 2.37, "C2–N6": 1.47, "N6–C8": 1.48, "Hf1–C12": 2.67, "Hf1–C14": 2.58, "C12–C14": 1.43, "Hf1–C16": 2.49, "C14–C16": 1.41, "Hf1–C18": 2.5, "C16–C18": 1.43, "Hf1–C20": 2.65, "C12–C20": 1.4, "C18–C20": 1.44, "Hf1–N22": 1.9}, "bader_charge_e": -0.38, "bader_charges_e": {"Hf1": 1.77, "C2": 0.3, "N6": -1.04, "C8": 0.3, "C12": -0.13, "C14": -0.14, "C16": -0.12, "C18": -0.3, "C20": -0.15, "N22": -1.43}, "work_function_eV": {"clean": 2.87, "with_it": 2.6}, "d_band_centre_of_the_bonded_atoms_when_clean_eV": 1.44, "largest_move_of_a_slab_atom_Å": 0.35, "wavenumbers_cm-1": "40 54 64 69 80 94 100 116 144 187 196 216 226 234 241 253 263 317 423 592 594 602 724 735 762 800 821 827 855 868 896 947 965 993 999 1039 1044 1050 1108 1108 1188 1218 1224 1323 1357 1371 1388 1403 1405 1426 1436 1442 1450 1457 2910 2921 2945 2984 3001 3022 3045 3117 3120 3131 3140 3155", "poses_and_their_eV_above_it_on_the_structures_mesh": [["Hf to 4 Hf and 1 N; C to 1 Hf; N to 1 Hf", 0.0], ["Hf to 4 Hf and 1 N; N to 1 Hf", 0.01], ["Hf to 4 Hf and 1 N; C to 1 Hf; H to 1 Hf; N to 1 Hf", 0.03]], "structure_Å": "Hf1 0.00 0.00 2.33; C2 -1.46 2.40 4.17; H3 -2.40 2.84 4.52; H4 -1.04 3.02 3.36; H5 -0.75 2.37 5.01; N6 -1.67 1.03 3.66; H7 -2.31 1.10 2.84; C8 -2.33 0.16 4.66; H9 -1.66 0.04 5.52; H10 -3.27 0.61 5.01; H11 -2.51 -0.82 4.20; C12 1.69 0.82 4.22; H13 1.53 1.76 4.75; C14 1.16 -0.45 4.59; H15 0.52 -0.65 5.45; C16 1.58 -1.40 3.65; H17 1.34 -2.46 3.64; C18 2.37 -0.72 2.66; H19 3.11 -1.24 2.03; C20 2.46 0.66 3.06; H21 3.03 1.43 2.54; N22 -1.04 -1.58 2.17; Hf(s) -1.83 1.34 -0.06; Hf(s) 1.31 2.12 -0.09; Hf(s) -1.07 -1.88 0.20; Hf(s) 2.13 -1.06 -0.10; N(s) 0.16 0.10 0.06"}, "run_times": ["a search for a fragment's poses with the learned potential PET-MAD (142 atoms): 1,302 s on 16 vCPUs (AMD EPYC).", "relaxations with a learned potential, and not DFT (142 atoms): 44 s on one shared H100.", "rev-vdW-DF2 relaxation of a slab, 5 runs (120 to 142 atoms): 125 to 1,412 s each on 16 vCPUs (AMD EPYC, Intel Xeon).", "a run of the DFT code that needed more memory, 3 runs (120 to 142 atoms): 497 to 1,107 s each on 16 vCPUs (Intel Xeon).", "rev-vdW-DF2 single point on a slab, with a search for lower electronic states, 3 runs (120 to 142 atoms): 928 to 1,198 s each on 32 vCPUs (AMD EPYC, Intel Xeon).", "r²SCAN+rVV10 single point on a slab, with a search for lower electronic states, 2 runs (120 to 142 atoms): 897 to 899 s each on 16 vCPUs (Intel Xeon).", "optB88-vdW single point on a slab, with a search for lower electronic states, 2 runs (120 to 142 atoms): 200 to 219 s each on 16 vCPUs (AMD EPYC).", "RPBE single point on a slab, with a search for lower electronic states, 2 runs (120 to 142 atoms): 162 to 256 s each on 16 vCPUs (AMD EPYC, Intel Xeon).", "rev-vdW-DF2 single point on a slab, with a search for lower electronic states (120 atoms): 70 s on 16 vCPUs (AMD EPYC).", "rev-vdW-DF2 force constants of an adsorbate by finite differences in the DFT code, 4 runs (142 atoms): 1,371 to 1,815 s each on 16 vCPUs (AMD EPYC, Intel Xeon)."]}